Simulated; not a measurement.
{"formula": "Ti2Zn", "space_group": "I4/mmm", "property": "phonon spectrum", "method": {"name": "harmonic phonons by finite displacements in r²SCAN", "program": "The DFT code for the forces and phonopy 4.13 for the interpolation, with our own scripts for the force constants and sums", "known_error": "In our tests on crystals that r²SCAN makes metals without moments, the entropy at 298 K was typically 2% from the measured one and at worst 13% too low (13 crystals), the highest optical frequency at Γ, without any longitudinal shift, typically 4% and at worst 14% (14), and the zone's boundary wasn't tested."}, "notes": ["The force constants are from frozen waves at 13 distinct wavevectors, on a superlattice that is at least 12 Å across.", "The electrons are smeared by 0.15 eV, which weakens any anomaly that comes from the Fermi surface.", "The sums over the modes are given whether or not the crystal survives to each temperature, and leave out anharmonicity, thermal expansion and the electrons' part.", "The k-points can move a metal's low modes far: in our tests a denser mesh raised one by half in one metal, and made a large imaginary one real in another.", "An instability that the Fermi surface causes between the calculated wavevectors could be missed, as could a weak one to a uniform strain.", "The Debye temperature is that of a Debye spectrum with the same mean frequency, and can lie far from the usual one, which rests on the sound waves.", "The dispersion's lines are in the reciprocal axes of the conventional cell, and run from Γ up to the wave that doubles the primitive cell. A point with * is interpolated, which is least sure for the lowest branches, and can make a real mode imaginary.", "Wavevectors q are in the reciprocal axes of the conventional cell."], "values": {"has_imaginary_modes": false, "highest_frequency_cm-1": 292, "optical_frequencies_at_gamma_cm-1": [195, 195, 206, 245, 245, 288], "frequencies_at_zone_boundary_cm-1": {"q = (1/2, 0, 1/2)": [40, 126, 150, 160, 165, 166, 228, 259, 286], "q = (1/2, 1/2, 0)": [95, 118, 163, 212, 223, 242, 250, 250, 278], "q = (0, 0, 1)": [126, 126, 126, 143, 143, 149, 253, 253, 291]}, "dispersion_cm-1": {"(ζ, 0, 0)": {"ζ = 0": [0, 0, 0, 195, 195, 206, 245, 245, 288], "ζ = 1/4*": [64, 121, 125, 159, 183, 188, 216, 281, 291], "ζ = 1/2": [81, 88, 152, 156, 165, 196, 206, 272, 280], "ζ = 3/4*": [60, 61, 137, 142, 206, 225, 233, 254, 278], "ζ = 1": [126, 126, 126, 143, 143, 149, 253, 253, 291]}, "(ζ, ζ, 0)": {"ζ = 0": [0, 0, 0, 195, 195, 206, 245, 245, 288], "ζ = 1/8*": [65, 90, 103, 167, 174, 208, 254, 260, 288], "ζ = 1/4": [99, 118, 133, 151, 188, 229, 263, 265, 278], "ζ = 3/8*": [100, 117, 132, 188, 238, 244, 249, 256, 266], "ζ = 1/2": [95, 118, 163, 212, 223, 242, 250, 250, 278]}, "(0, 0, ζ)": {"ζ = 0": [0, 0, 0, 195, 195, 206, 245, 245, 288], "ζ = 1/4*": [38, 38, 39, 190, 190, 200, 246, 246, 290], "ζ = 1/2": [73, 73, 75, 178, 178, 185, 249, 249, 292], "ζ = 3/4*": [105, 105, 107, 160, 160, 165, 252, 252, 292], "ζ = 1": [126, 126, 126, 143, 143, 149, 253, 253, 291]}}, "density_of_states": {"bin_width_cm-1": 20, "percent_of_modes": [0, 0, 2, 4, 7, 9, 9, 5, 9, 8, 9, 11, 8, 14, 5]}, "mean_frequency_cm-1": 187, "mean_frequency_by_element_cm-1": {"Ti": 209, "Zn": 142}, "debye_temperature_of_the_mean_frequency_K": 358, "widest_gap_cm-1": 0, "zero_point_energy_meV_per_atom": 34.7, "vibrational_free_energy_meV_per_atom": {"50 K": 34, "100 K": 32, "200 K": 15, "298 K": -11, "600 K": -136, "1000 K": -360}, "vibrational_entropy_J_per_K_mol_atoms": {"50 K": 2.3, "100 K": 9.0, "200 K": 21.6, "298 K": 30.5, "600 K": 47.3, "1000 K": 59.9}, "isochoric_heat_capacity_J_per_K_mol_atoms": {"50 K": 5.5, "100 K": 14.3, "200 K": 21.2, "298 K": 23.2, "600 K": 24.5, "1000 K": 24.8}, "isochoric_specific_heat_at_298_K_J_per_g_K": 0.431, "mean_on_site_force_constant_N_per_m": {"Ti": 134, "Zn": 89}, "rms_displacement_along_one_axis_at_298_K_Å": {"Ti": 0.081, "Zn": 0.097}, "rms_displacement_along_one_axis_at_0_K_Å": {"Ti": 0.044, "Zn": 0.046}, "rms_displacement_by_axis_at_298_K_Å": {"Ti": {"c": 0.083, "perpendicular to c": 0.08}, "Zn": {"c": 0.097, "perpendicular to c": 0.097}}}, "structure": {"cell": {"a": 3.023, "c": 10.554}, "sites": [["Ti", "4e", 0, 0, 0.3364], ["Zn", "2a", 0, 0, 0]], "relaxed_in": "r²SCAN", "starting_structure": "a calculated one from the Materials Project"}, "ground_state": {"method": "r²SCAN", "program": "dft", "energy_above_hull_meV_per_atom": 0, "magnetic_order": "none"}, "notes_on_the_results": {"notes": ["The zone's boundary is listed only where a wave doubles the cell. The softest mode there has 65% of its kinetic energy on Zn and 35% on Ti. Zn moves furthest.", "The spectrum has no gap wider than 6 cm⁻¹."]}, "run_times": {"this_property": ["r²SCAN single point (3 atoms, 4,096 k-points): 13 s on 4 vCPUs (AMD EPYC).", "r²SCAN single point, 35 runs: from 23 s (3 atoms, 4,096 k-points) to 2.1 min (12 atoms, 1,024 k-points) on 16 vCPUs, summing to 40 min.", "phonopy, phonon spectrum and thermal properties from given force constants (3 atoms): 2 s on 4 vCPUs (AMD EPYC).", "phonopy, phonon density of states from given force constants (3 atoms): 2 s on 4 vCPUs (AMD EPYC).", "phonopy, phonon dispersion from given force constants (3 atoms): 2 s on 4 vCPUs (AMD EPYC).", "Together these used 11 vCPU-hours."]}}